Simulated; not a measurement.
{"formula": "BaSr3Zr4O12", "space_group": "Pm", "property": "Pockels effect", "method": {"name": "r²SCAN perturbation theory for χ⁽²⁾, the Raman tensors, the Born charges and the vibrations at Γ, in a clamped cell at 0 K and at low optical frequency", "program": "The DFT code, with our own scripts for combining those by Veithen, Gonze and Ghosez's formula", "known_error": "In our tests on ten bulk crystals with gaps over 1.5 eV in r²SCAN, a main entry was typically 16% from the measured one and 0.6 to 1.3 times it, but three or four times off against films of AlN and GaN, and other entries were rougher."}, "notes": ["r is in Voigt's notation, with x, y and z along a, b and c. Symmetry gives the entries that aren't listed, and all change sign in the inverted crystal.", "Each largest value is over all polarisations of the light and directions of the field. The field's sense, which isn't given, is the one that makes r positive, and its parts' signs follow that.", "A field E changes the refractive index n by −n³rE/2.", "The electrons' and the ions' parts are given for the six largest entries only.", "The remaining notes are on the crystal's structure and ground state.", "The gap in r²SCAN is typically 20 to 30% too narrow, by our tests."], "values": {"largest_r_pm_per_V": 1.3, "largest_n3r_pm_per_V": 11.7, "largest_n3r_over_the_permittivity_along_the_field_pm_per_V": 0.34, "of_the_largest_r": {"light_polarised": "along c", "field": "at θ = 22° from z and φ = 0° from x", "electrons_part_pm_per_V": 0.09, "ions_part_pm_per_V": 1.21, "clamped_permittivity_along_the_field": 43.4, "vibrations_that_give_most": [{"frequency_cm-1": 196, "part_pm_per_V": 0.3, "kinetic_energy": "48% on O and 45% on Zr"}, {"frequency_cm-1": 226, "part_pm_per_V": 0.25, "kinetic_energy": "82% on O and 15% on Zr"}]}, "of_the_largest_n3r": {"light_polarised": "at θ = 70° from z and φ = 180° from x", "field": "at θ = 81° from z and φ = 180° from x", "refractive_index": 2.083, "r_pm_per_V": 1.3, "electrons_part_pm_per_V": 0.07, "ions_part_pm_per_V": 1.22, "vibrations_that_give_most": [{"frequency_cm-1": 212, "part_pm_per_V": 0.59, "kinetic_energy": "55% on O and 42% on Zr"}, {"frequency_cm-1": 81, "part_pm_per_V": 0.4, "kinetic_energy": "64% on O and 34% on Sr"}]}, "r_pm_per_V": {"r33": 1.21, "r11": -1.12, "r42": 0.59, "r51": 0.54, "r31": 0.48, "r62": 0.3, "r21": -0.23, "r23": 0.23, "r53": -0.23, "r13": -0.09}, "electrons_parts_pm_per_V": {"r33": 0.08, "r11": -0.11, "r42": 0.03, "r51": -0.02, "r31": 0.04, "r62": 0.02}, "ions_parts_pm_per_V": {"r33": 1.13, "r11": -1.01, "r42": 0.56, "r51": 0.56, "r31": 0.45, "r62": 0.28}, "refractive_indices_for_light_polarised": {"along b": 2.072, "at θ = 16° from z and φ = 0° from x": 2.073, "at θ = 74° from z and φ = 180° from x": 2.083}}, "structure": {"cell": {"a": 5.845, "b": 8.259, "c": 5.862, "beta": 90.18}, "sites": [["Ba", "1a", 0.0002, 0, 0.0014], ["Sr", "1a", 0.4896, 0, 0.4873], ["Sr", "1b", 0.4981, 0.5, 0.5337], ["Sr", "1b", 0.9905, 0.5, 0.0411], ["Zr", "2c", 0.4952, 0.2531, 0.0117], ["Zr", "2c", 0.9963, 0.2524, 0.5154], ["O", "1a", 0.5437, 0, 0.0366], ["O", "1a", 0.9279, 0, 0.5099], ["O", "1b", 0.064, 0.5, 0.5087], ["O", "1b", 0.4231, 0.5, 0.9853], ["O", "2c", 0.2226, 0.2294, 0.2386], ["O", "2c", 0.2803, 0.2126, 0.7285], ["O", "2c", 0.7212, 0.2909, 0.2878], ["O", "2c", 0.7764, 0.2862, 0.7926]], "relaxed_in": "r²SCAN", "starting_structure": "a calculated one from the Materials Project"}, "ground_state": {"method": "r²SCAN", "program": "dft", "energy_above_hull_meV_per_atom": 9, "magnetic_order": "none"}, "notes_on_the_results": {"notes": ["The electrons' response keeps r²SCAN's own gap, which is about 4.1 eV on its k-mesh, though a mesh can miss the band edges. The cell is clamped, as above its acoustic resonances, so the part that a piezoelectric strain adds is left out.", "The ratio of n³r to the clamped permittivity along the field is largest for about the same light and field as n³r. That permittivity is 34.7."]}, "run_times": {"this_property": ["r²SCAN DFPT Raman tensors and χ⁽²⁾ with their ground state (20 atoms, 18 k-points, 100-point k-mesh for the density and further k-points of its own for the field's response): 2.9 min on 16 vCPUs (AMD EPYC).", "r²SCAN DFPT Γ-point phonons, permittivity and Born charges with their ground state (20 atoms, 36 k-points, further k-points of its own for the field's response): 72 s on 16 vCPUs (AMD EPYC).", "Together these used 65 vCPU-minutes."]}}